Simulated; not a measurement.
{"formula": "Ca2AcPaP4", "space_group": "P2/m", "property": "spin–orbit splittings at the band edges", "method": {"name": "r²SCAN with spin–orbit coupling", "program": "dft", "known_error": "In our tests on 11 semiconductors with no atom heavier than tellurium, r²SCAN's split-off energies were typically 5% under the measured ones (in Carrier and Wei, arXiv:cond-mat/0403409), while its gaps are usually too narrow, and its spin splittings have had only one test against measurement (Sakano et al., arXiv:1205.3005)."}, "notes": ["The bands, and so the gap, were made self-consistent with spin–orbit coupling, with no atom moved.", "The crystal has an inversion, which with time reversal keeps every level twofold, so no band's spins are split.", "Coordinates of k are in the reciprocal axes of the conventional cell.", "The remaining notes are on the crystal's structure and ground state.", "Few compounds of Pa have been made, so a missing competing phase is likelier than usual."], "caution": "The crystal's structure or ground state is in some doubt; see the notes after the results.", "values": {"r²SCAN_gap_without_the_coupling_eV": 0.54, "r²SCAN_gap_with_the_coupling_eV": 0.51, "valence_top_at": "zone-boundary point k = (0.5, 0, −0.5)", "conduction_bottom_at": "Γ", "valence_spin_splitting_meV": 0, "valence_spin_splitting_coefficient_α_eV_Å": 0, "conduction_spin_splitting_meV": 0, "conduction_spin_splitting_coefficient_α_eV_Å": 0}, "structure": {"cell": {"a": 7.121, "b": 4.212, "c": 7.329, "beta": 109.81}, "sites": [["Ca", "1a", 0, 0, 0], ["Ca", "1f", 0, 0.5, 0.5], ["Ac", "1e", 0.5, 0.5, 0], ["Pa", "1g", 0.5, 0, 0.5], ["P", "2m", 0.2587, 0, 0.7248], ["P", "2n", 0.2661, 0.5, 0.2757]], "relaxed_in": "r²SCAN+rVV10", "starting_structure": "a calculated one from the Alexandria database"}, "ground_state": {"method": "r²SCAN+rVV10", "program": "dft", "energy_above_hull_meV_per_atom": 69, "magnetic_order": "none"}, "notes_on_the_results": {"notes": ["Without the coupling, neither edge is a threefold level that lies clear of the other bands, so no split-off energy is given.", "The remaining notes are on the crystal's structure and ground state.", "At its size, the gap in r²SCAN+rVV10 is typically 20 to 40% too narrow, by our tests, and can be under half the real one."]}, "run_times": {"this_property": ["r²SCAN single point, 2 runs (8 atoms): 12 s (48 k-points) and 31 s (200 k-points) on 4 vCPUs (Intel Xeon).", "r²SCAN single point with band energies (8 atoms, 120 k-points, bands at 193 k-points): 23 s on 16 vCPUs (Intel Xeon).", "r²SCAN single point with band energies (8 atoms, 120 k-points, bands at 10 k-points): 20 s on 4 vCPUs (Intel Xeon).", "r²SCAN+SOC single point with band energies (8 atoms, 80 k-points, with a search for the band edges over many further k-points): 1.7 min on 16 vCPUs (Intel Xeon).", "Together these used 38 vCPU-minutes."]}}